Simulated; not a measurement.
{"formula": "Rb2ReBr5Cl", "space_group": "I4mm", "property": "magnetic ground state among collinear orders", "method": {"name": "r²SCAN+rVV10", "program": "dft", "known_error": "On insulators without a U in our tests, it told rightly whether a magnet has a net moment or is an antiferromagnet in 124 of 135, missed measured ordered moments by 0.4 μB on average, and gave an order to 9 of 22 that really have none. Its competing phases and elements may have used any of our builds. Put on one zero, their energies agreed within 0.13 meV per atom in nine of ten, but about one magnetic run in fifty ended in another state."}, "notes": ["The moments are spins alone, and a site's is that within a sphere whose radius is about 0.4 of its atom's shortest bond. That holds only a third to three quarters of a 4d or 5d ion's spin.", "A label such as Br1 counts that element's sites, in the structure's order.", "The values with spin–orbit coupling rest on a further run, with no atom moved and the spins started along c. All the others leave it out.", "Without a U, the gap in r²SCAN+rVV10 of a compound with moments on an open d shell can be several times too narrow.", "With spin–orbit coupling a gap in r²SCAN+rVV10 is usually too narrow, so it needn't be nearer the real one than the gap without.", "The magnetic orders were compared without spin–orbit coupling, which is strong on Re, and can change which is lowest."], "caution": "Some of these results are doubtful; see the notes after them.", "structure": {"cell": {"a": 7.329, "c": 10.286}, "sites": [["Rb", "4b", 0, 0.5, 0], ["Re", "2a", 0, 0, 0.2488], ["Br", "2a", 0, 0, 0.493], ["Br", "8c", 0.243, 0.243, 0.2499], ["Cl", "2a", 0, 0, 0.0188]], "relaxed_in": "r²SCAN+rVV10", "starting_structure": "a calculated one from the Alexandria database"}, "values": {"magnetic_order": "antiferromagnetic", "kind_of_order_is_decided_in_this_method": true, "net_moment_μB_per_formula_unit": 0.0, "site_moments_μB": {"Re": [1.82, -1.82], "Br1": [0.04, -0.04], "Br2": [0.03, -0.03], "Cl": [0.06, -0.06]}, "with_spin_orbit": {"sizes_of_spin_moments_μB": {"Re": 1.78}}, "without_it_on_the_same_k_points": {"sizes_of_spin_moments_μB": {"Re": 1.82}}, "list_of_orders": [{"order": "the ground state's order (spins opposed in half of the Re–Re pairs at 7.30 Å and all at 7.33 Å)", "energy_meV_per_magnetic_atom": -16.8}, {"order": "spins opposed in all of the Re–Re pairs at 7.30 Å and none at 7.33 Å", "energy_meV_per_magnetic_atom": -15.1}, {"order": "spins opposed in half of the Re–Re pairs at 7.30 Å and half at 7.33 Å", "energy_meV_per_magnetic_atom": -12.4}, {"order": "parallel spins", "energy_meV_per_magnetic_atom": 0}]}, "ground_state": {"method": "r²SCAN+rVV10", "program": "dft", "energy_above_hull_meV_per_atom": 3}, "notes_on_the_results": {"notes": ["By their coarse meshes of k-points, the list's energies can be several meV off.", "Spins are opposed in half of the Re–Re pairs at 7.30 Å and in all at 7.33 Å. The spins form alternating (110) layers, 5.2 Å apart. With its spins parallel, the net moment is 3.00 μB per formula unit, which counts the spin outside the spheres too.", "This is the lowest state found from five collinear starts. The list's distances and energies, per Re, are from rougher runs with fewer k-points, on the structure relaxed from parallel spins. With the full k-points, and relaxed only where that promised a gain, this state lies 16.8 meV per Re below parallel spins. Relaxing this order promised next to no gain, so its structure is the one to which the parallel start relaxed. The list leaves out the state without moments, which lies at +1290."]}}